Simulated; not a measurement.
{"formula": "C6H5O3PSn", "space_group": "Cc", "property": "point defect", "of": {"defect": "H vacancy", "site": ["H", "4a", 0.1314, 0.1757, 0.6238]}, "method": {"name": "r²SCAN+rVV10 supercell at one k-point, searched from several starting structures in PBEsol, corrected for its size, and set against HSE06's band edges", "program": "VASP 6.6.1, with our DFT code for the band edges and the permittivity, and pydefect 0.10.1 for the correction"}, "notes": ["Only the nearest neighbours are listed, so longer bonds may be left out.", "The remaining notes are on the crystal's structure and ground state.", "The gap in r²SCAN+rVV10 is typically 20 to 30% too narrow, by our tests."], "caution": "Some of these results are doubtful; see the notes after them.", "values": {"stable_charges": null, "transition_levels": null, "formation_energy_with_fermi_level_at_valence_band_top_eV": null, "formation_energy_with_fermi_level_in_mid_gap_eV": null}, "structure": {"cell": {"a": 4.873, "b": 23.131, "c": 6.821, "beta": 107.19}, "sites": [["Sn", "4a", 0, 0.0594, 0], ["H", "4a", -0.1525, 0.2487, 0.6152], ["H", "4a", 0.1969, 0.4138, 0.8509], ["H", "4a", 0.163, 0.3329, 0.6089], ["H", "4a", 0.1314, 0.1757, 0.6238], ["H", "4a", 0.0923, 0.2568, 0.3762], ["C", "4a", -0.1275, 0.2833, 0.7262], ["C", "4a", 0.065, 0.3763, 0.8572], ["C", "4a", 0.0456, 0.3307, 0.721], ["C", "4a", 0.2475, 0.1745, 0.5107], ["C", "4a", 0.2268, 0.2196, 0.3731], ["C", "4a", 0.4119, 0.1257, 0.5011], ["P", "4a", 0.3857, 0.0628, 0.6486], ["O", "4a", 0.1711, 0.0235, 0.497], ["O", "4a", 0.1808, 0.4669, 0.2241], ["O", "4a", 0.2795, 0.084, 0.8256]], "relaxed_in": "r²SCAN+rVV10", "starting_structure": "a measured one from the Crystallography Open Database"}, "ground_state": {"method": "r²SCAN+rVV10", "program": "our DFT code", "energy_above_hull_meV_per_atom": 118, "magnetic_order": "none"}, "notes_on_the_results": {"notes": ["Charges from +3 to −1 were calculated, in a supercell of 96 atoms whose images lie 9.5 Å apart. There, at one mean-value k-point, away from Γ, VASP relaxed twelve defect structures with PBEsol, and then, with r²SCAN+rVV10, the best at each charge that the defect held. A relaxation stops, often at its first step in the second functional, once it is predicted to gain under 4 meV more in the first or 8 meV in the second, and that gain is counted. One that runs out of steps may have up to 50 meV left. The size correction (after Kumagai and Oba) uses a static permittivity of 4.3 to 5.3 by axis. Of two sites it is on the one that is lowest at a charge of +1, by 0.24 eV in PBEsol. Its other charges were started only there, and on another site its levels may differ. Of the five sites that H has, only three were calculated.", "The band edges are HSE06's, by our DFT code, 4.6 eV apart. Aligned by the mean electrostatic potential, HSE06's valence-band top lies 0.37 eV below r²SCAN+rVV10's, and its conduction-band bottom 0.42 eV above r²SCAN+rVV10's, whose gap is 3.79 eV with the supercell's settings. These values leave out spin–orbit coupling, which hardly changes the ground state's gap. Unless it is said below, a deep level stays put while those edges move, so its depth changes by that edge's shift.", "The defect's levels aren't settled, since at a charge of +3 and +2 the whole cell rearranged.", "The study goes on without counting those runs of the defect, so none of the numbers below is settled. That leaves no calculated state at a charge of +3 and +2, though one there may be stable. It may lie far lower, so any formation energy below may be far too high, and any charge beyond those that were calculated is a guess. As the Fermi level rises through the gap, the defect's charge goes from +1 to 0, then −1. (+1/0) lies 0.04 eV above the valence-band top and 4.54 eV below the conduction-band bottom. (0/−1) lies 3.41 eV above the valence-band top and 1.16 eV below the conduction-band bottom.", "At a charge of +1, one H atom nearby moves 1.0 Å, and then has 1 C at 1.08 Å, while 2 other H atoms move 0.8 Å. At a charge of 0, with one unpaired electron and 71% of the atoms' spin on one C, its nearest C (at first 1.08 Å away) moves about 0.05 Å outwards. At a charge of −1, its nearest C (at first 1.08 Å away) moves about 0.1 Å inwards.", "Formation energy, not settled: 2.25 eV with the Fermi level in mid-gap (2.21 eV at the valence-band top and 1.09 eV at the conduction-band bottom), with a chemical potential, counted from the element at 0 K, of −0.32 eV for H, in equilibrium with elemental C and solid CH₄ from the Materials Project. By these energies the crystal can't form from H₂ and O₂ at 1000 K and 1 bar (−0.71 eV for H and −1.10 eV for O), so, of the growths that its competing phases allow, the one that needs the least of those gases is taken, whether or not it is the best. These energies put the crystal 118 meV per atom above its competing phases of other formulas, so it is taken as level with them, which narrows the chemical potentials' range or fixes them.", "At a charge of −1 the defect can capture a hole from the valence-band top, which frees 3.41 eV. Its luminescence isn't settled, since its levels aren't, so these numbers are only for information. The atoms then move, by 3.5 amu^½ Å in mass-weighted distance, and give 0.86 eV to phonons, so the emission peaks at 2.55 eV. Of that relaxation, 0.22 eV is the correction for the cell's size, mostly for the ions' polarisation beyond it. The motion and its forces are only those within the cell. By the forces that set off that motion, the phonons' mean energy is 99 meV, and so the Huang–Rhys factor is 8.7. That makes the band 0.69 eV wide at half its height in the cold, and 0.70 eV at 300 K. The two states' parabolas cross 1.9 eV up, which is the classical barrier to capture without light. Any error in HSE06's gap passes into these energies.", "At a charge of +3 and +2 at least one starting structure didn't settle, or rearranged the whole cell, and is left out. It didn't settle on every site, so a lower one may have been missed. (+1/0) lies inside r²SCAN+rVV10's own valence band, and is in the gap only if it really stays put while that edge moves to HSE06's.", "These further numbers aren't settled. States at a charge of +3 and +2 aren't counted, since the whole cell rearranged. If they are counted, then by r²SCAN+rVV10's own states, at +3, +2, +1, 0 and −1, (+2/0) lies 0.30 eV above the valence-band top, and the uncounted state at a charge of +3 misses being stable by 0.04 eV.", "The remaining notes are on the crystal's structure and ground state.", "The crystal's relaxation moved far from the starting structure.", "Its volume ends 7% smaller and its cell's b ends 6% shorter than in the measured structure from which it began. The calculation leaves out thermal and zero-point expansion."], "on_the_method": {"known_error": "This sort of defect wasn't checked systematically, but donors' levels deeper than 0.1 eV were 0.4 eV from measured ones on average, and anion vacancies' 0.6 eV; formation energies were 0.5 eV off for Schottky and Frenkel pairs, nearly all in halides, and a like calculation of neutral oxygen vacancies was 0.8 eV off."}}, "run_times": {"this_property": ["Our DFT code, r²SCAN single point (32 atoms, 30 k-points): 25 s on 4 vCPUs (AMD EPYC).", "Our DFT code, r²SCAN single point (32 atoms, 120 k-points): 24 s on 16 vCPUs (AMD EPYC).", "Our DFT code, r²SCAN single point with band energies, 3 runs (32 atoms, 30 k-points): from 14 s (bands at 10 k-points) to 35 s (bands at 88 k-points) on 16 vCPUs (AMD EPYC), summing to 64 s.", "Our DFT code, HSE06 single point with band energies (32 atoms, 15 k-points, bands at 4 k-points): 2.9 min on 16 vCPUs (Intel Xeon).", "Our DFT code, r²SCAN single point with band energies (32 atoms, 48 k-points, bands at 4 k-points): 15 s on 16 vCPUs (Intel Xeon).", "Our DFT code, r²SCAN DFPT Γ-point phonons, permittivity and Born charges with their ground state (32 atoms, 30 k-points, further k-points of its own for the field's response): 3.0 min on 16 vCPUs (Intel Xeon).", "pydefect, finite-size charge corrections, 17 runs: 2 to 5 s each on 4 vCPUs, summing to 44 s.", "Its runs, timed or not, include those on the perfect crystal, and any on an element, but not those behind its hull of competing phases."]}}